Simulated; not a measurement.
{"conductor": "WC (WC type)", "space_group": "P-6m2 (187)", "shape": "a free-standing (0001) film with both faces ending in W", "atoms_in_the_bare_cut's_repeat": "W18C17", "nominal_thickness_nm_at_r²SCAN's_lattice": 4.97, "series": ["The (0001) films of WC (WC type) with both faces ending in W"], "about": "The ballistic conductance counts the channels that are open along the current, with the atoms at rest. It's the most that this perfect periodic structure could pass, with ideal contacts, and isn't a resistivity: a real line conducts far less once it's longer than a mean free path, and roughness can scatter its surface's states most.", "method": "Plane-wave PAW DFT in VASP, in r²SCAN, PBEsol, RPBE and PBEsol+SOC, at 450 eV, with the datasets C and W_sv, about 15 Å of vacuum and no dipole correction. The structure is r²SCAN's, and in PBEsol and RPBE it's scaled evenly to that method's own bulk volume, without being relaxed again. PBEsol+SOC adds spin–orbit coupling to PBEsol's converged potential, without further self-consistency. The self-consistent run, which gives the work function, has a Gaussian smearing of 0.06 eV, and k-points that span 60 Å or more. In its fixed potential we took the bands and their slopes at 544 k-points in r²SCAN, on a mesh that is 2 times as fine near the Fermi level. Our own script then continued each level linearly across its cell of that mesh, found the chemical potential at 300 K, and averaged the number of open channels over the electrons' energies. The bulk's values are calculated likewise, along the same direction. The nominal thickness is that of a layer that holds the conductor's atoms at the bulk's mean volume for an atom. The excess energy is at 0 K, over as much of the bulk crystal as its atoms make, with the rest as W metal. That is a lower bound, as the conductor may form a richer compound before it can stand beside that element. 1 fΩ m² is 10⁻¹⁵ Ω m², and one quantum is 77.5 µS.", "structure_found_by": "It's a flat cut through the crystal. It keeps r²SCAN's bulk lattice along its plane, in the shortest repeat. PBEsol relaxed all its atoms, both as cut and from a shaken start with no symmetry. The shaken one ended no lower, to within 10 meV, so r²SCAN then relaxed the other. Longer repeats and other packings weren't searched, so it needn't be the lowest form, and a real film might reconstruct or break up. r²SCAN's relaxation has 0.1 eV of smearing, and k-points that span 40 Å or more. With those it also tried a start with parallel moments and one with mixed signs. No moment of 0.1 μB stayed that lowers the cell by 3 meV, so the final runs start with no spin.", "tests": "Our sums gave free electrons' exact conductance within 1% in one, two and three dimensions, but they can miscount at a node or a small gap, usually upwards, unless the mesh there is very fine. Several metals' bulk conductances are within about 1% of those that a second code, our DFT code, gave by another method, and CoSi's and CuAl2's within 3%. A finer mesh moved most tested bulks' by at most about 1%. In seven films, of Cu, Ru, Mo, NiAl, MoP, CoSi and NbAs, a cutoff of 600 eV, 5 Å more vacuum, denser k-points or a finer mesh for the bands moved r²SCAN's conductance by at most 1.1%, its excess energy by 0.4% and its work function by 0.03 eV (0.7%). ", "lab_check": "The conductance hasn't been checked against measurements. The work functions missed our check, on 24 clean faces of ten elements, in films of 1.5 nm or more, against Derry, Kern and Worth's recommended values (as arXiv:1902.07811 quotes them). On average r²SCAN's were 0.28 eV (5.9%) off, PBEsol's 0.20 eV (4.2%) and RPBE's 0.41 eV (8.7%), mostly too low, where our mark was 5%. Their changes between faces were 38 to 43% off, against a mark of 35%, though about 89% had the right sign.", "doubts": ["Some of these results are doubtful; see the notes after them."], "results": {"r²SCAN": {"ballistic_conductance_along": {"[11-20]": {"in_quanta_of_2e2_over_h_per_nm_of_width": 18.4, "per_area_of_the_cross_section_per_fOhm_m2": 0.287, "the_bulk's_per_fOhm_m2": 0.264, "over_the_bulk's": 1.09, "quanta_with_the_chemical_potential_shifted_by_eV": {"-0.2": 23.7, "-0.1": 21.3, "+0.1": 15.6, "+0.2": 13.8}, "conductivity_over_the_bulk's_if_all_states_had_one_lifetime": 1.06}, "[1-100]": {"in_quanta_of_2e2_over_h_per_nm_of_width": 18.4, "per_area_of_the_cross_section_per_fOhm_m2": 0.287, "the_bulk's_per_fOhm_m2": 0.264, "over_the_bulk's": 1.09, "quanta_with_the_chemical_potential_shifted_by_eV": {"-0.2": 23.7, "-0.1": 21.2, "+0.1": 15.6, "+0.2": 13.8}, "conductivity_over_the_bulk's_if_all_states_had_one_lifetime": 1.06}}, "density_of_states_at_the_chemical_potential_per_eV_and_atom_of_the_conductor": 0.152, "the_bulk's_density_of_states": 0.135, "work_function_eV": 5.13, "excess_energy_eV_per_atom": 0.093, "excess_energy_per_nominal_surface_J_m2": 3.54}, "PBEsol": {"lengths_scaled_by": 0.9952, "ballistic_conductance_along": {"[11-20]": {"in_quanta_of_2e2_over_h_per_nm_of_width": 20.8, "per_area_of_the_cross_section_per_fOhm_m2": 0.326, "the_bulk's_per_fOhm_m2": 0.303, "over_the_bulk's": 1.07, "quanta_with_the_chemical_potential_shifted_by_eV": {"-0.2": 26.4, "-0.1": 23.8, "+0.1": 18.4, "+0.2": 16.3}, "conductivity_over_the_bulk's_if_all_states_had_one_lifetime": 1.08}, "[1-100]": {"in_quanta_of_2e2_over_h_per_nm_of_width": 20.8, "per_area_of_the_cross_section_per_fOhm_m2": 0.325, "the_bulk's_per_fOhm_m2": 0.303, "over_the_bulk's": 1.07, "quanta_with_the_chemical_potential_shifted_by_eV": {"-0.2": 26.4, "-0.1": 23.7, "+0.1": 18.5, "+0.2": 16.4}, "conductivity_over_the_bulk's_if_all_states_had_one_lifetime": 1.08}}, "density_of_states_at_the_chemical_potential_per_eV_and_atom_of_the_conductor": 0.157, "the_bulk's_density_of_states": 0.15, "work_function_eV": 5.03, "excess_energy_eV_per_atom": 0.094, "excess_energy_per_nominal_surface_J_m2": 3.63}, "RPBE": {"lengths_scaled_by": 1.0065, "ballistic_conductance_along": {"[11-20]": {"in_quanta_of_2e2_over_h_per_nm_of_width": 19.3, "per_area_of_the_cross_section_per_fOhm_m2": 0.3, "the_bulk's_per_fOhm_m2": 0.275, "over_the_bulk's": 1.09, "quanta_with_the_chemical_potential_shifted_by_eV": {"-0.2": 25.1, "-0.1": 22.4, "+0.1": 16.5, "+0.2": 14.6}, "conductivity_over_the_bulk's_if_all_states_had_one_lifetime": 1.08}, "[1-100]": {"in_quanta_of_2e2_over_h_per_nm_of_width": 19.4, "per_area_of_the_cross_section_per_fOhm_m2": 0.3, "the_bulk's_per_fOhm_m2": 0.275, "over_the_bulk's": 1.09, "quanta_with_the_chemical_potential_shifted_by_eV": {"-0.2": 25.1, "-0.1": 22.3, "+0.1": 16.5, "+0.2": 14.8}, "conductivity_over_the_bulk's_if_all_states_had_one_lifetime": 1.08}}, "density_of_states_at_the_chemical_potential_per_eV_and_atom_of_the_conductor": 0.166, "the_bulk's_density_of_states": 0.151, "work_function_eV": 4.86, "excess_energy_eV_per_atom": 0.083, "excess_energy_per_nominal_surface_J_m2": 3.13}, "PBEsol+SOC": {"lengths_scaled_by": 0.9952, "ballistic_conductance_along": {"[11-20]": {"in_quanta_of_2e2_over_h_per_nm_of_width": 20.3, "per_area_of_the_cross_section_per_fOhm_m2": 0.319, "the_bulk's_per_fOhm_m2": 0.298, "over_the_bulk's": 1.07, "quanta_with_the_chemical_potential_shifted_by_eV": {"-0.2": 24.8, "-0.1": 22.7, "+0.1": 18.1, "+0.2": 16.0}, "conductivity_over_the_bulk's_if_all_states_had_one_lifetime": 1.03}, "[1-100]": {"in_quanta_of_2e2_over_h_per_nm_of_width": 20.4, "per_area_of_the_cross_section_per_fOhm_m2": 0.32, "the_bulk's_per_fOhm_m2": 0.298, "over_the_bulk's": 1.07, "quanta_with_the_chemical_potential_shifted_by_eV": {"-0.2": 24.8, "-0.1": 22.7, "+0.1": 18.3, "+0.2": 16.2}, "conductivity_over_the_bulk's_if_all_states_had_one_lifetime": 1.03}}, "density_of_states_at_the_chemical_potential_per_eV_and_atom_of_the_conductor": 0.168, "the_bulk's_density_of_states": 0.156}}, "agreement_on_the_conductance_per_area": {"[11-20]": {"range_across_methods_as_percent_of_their_mean": 12, "it_is": "above the bulk's in every method"}, "[1-100]": {"range_across_methods_as_percent_of_their_mean": 12, "it_is": "above the bulk's in every method"}}, "inside_the_film": {"about": "In r²SCAN. The shares of the conductance along [11-20] weigh each state by its projections on the atoms' spheres, which favour d orbitals.", "layers": 35, "spacings_of_the_top_layers_in_the_bulk_and_here_A": [[1.42, 1.355], [1.42, 1.446], [1.42, 1.409]], "percent_of_the_conductance_by_layer_from_the_top": [["W", 10.5], ["C", 1.2], ["W", 4.2], ["C", 0.6], ["W", 3.7], ["C", 0.6], ["W", 3.7], ["C", 0.7], ["W", 3.9], ["C", 0.8], ["W", 4.1], ["C", 0.9], ["W", 4.2], ["C", 0.9], ["W", 4.3], ["C", 0.9], ["W", 4.3], ["C", 0.9], ["W", 4.3], ["C", 0.9], ["W", 4.3], ["C", 0.9], ["W", 4.2], ["C", 0.9], ["W", 4.1], ["C", 0.8], ["W", 3.9], ["C", 0.7], ["W", 3.7], ["C", 0.6], ["W", 3.7], ["C", 0.6], ["W", 4.2], ["C", 1.2], ["W", 10.5]], "surface_states": {"about": "States with over three quarters of their weight within 5 Å of the outermost atoms. We haven't tested which of them are topological.", "percent_of_the_conductance": 22, "percent_of_the_atoms_that_lie_there": 23}}, "structure_in_r²SCAN": {"repeat_A": [[2.9164, 0.0, 0.0], [1.4582, 2.5256, 0.0]], "currents'_directions": {"[11-20]": [1.0, 0.0, 0.0], "[1-100]": [0.0, -1.0, 0.0]}, "atoms_A": [["W", 0.0, 0.0, 7.549], ["C", 1.458, 0.842, 8.904], ["W", 0.0, 0.0, 10.351], ["C", 1.458, 0.842, 11.76], ["W", 0.0, 0.0, 13.194], ["C", 1.458, 0.842, 14.605], ["W", 0.0, 0.0, 16.032], ["C", 1.458, 0.842, 17.448], ["W", 0.0, 0.0, 18.871], ["C", 1.458, 0.842, 20.29], ["W", 0.0, 0.0, 21.71], ["C", 1.458, 0.842, 23.13], ["W", 0.0, 0.0, 24.55], ["C", 1.458, 0.842, 25.97], ["W", 0.0, 0.0, 27.39], ["C", 1.458, 0.842, 28.81], ["W", 0.0, 0.0, 30.23], ["C", 1.458, 0.842, 31.65], ["W", 0.0, 0.0, 33.07], ["C", 1.458, 0.842, 34.49], ["W", 0.0, 0.0, 35.91], ["C", 1.458, 0.842, 37.33], ["W", 0.0, 0.0, 38.75], ["C", 1.458, 0.842, 40.17], ["W", 0.0, 0.0, 41.59], ["C", 1.458, 0.842, 43.01], ["W", 0.0, 0.0, 44.429], ["C", 1.458, 0.842, 45.852], ["W", 0.0, 0.0, 47.268], ["C", 1.458, 0.842, 48.695], ["W", 0.0, 0.0, 50.106], ["C", 1.458, 0.842, 51.54], ["W", 0.0, 0.0, 52.949], ["C", 1.458, 0.842, 54.396], ["W", 0.0, 0.0, 55.751]]}, "notes_on_the_results": {"doubts": ["In RPBE the fixed potential's levels differ from the self-consistent ones by over 0.02 eV at our one test point."]}, "run_times": ["r²SCAN relaxation of a bulk crystal, in VASP, 4 runs (1 to 2 atoms): 13 to 41 s each on 16 vCPUs (AMD EPYC, Intel Xeon).", "r²SCAN bands of a bulk crystal, in VASP (2 atoms): 1,062 s on 16 vCPUs (AMD EPYC).", "PBEsol relaxation of a bulk crystal, in VASP, 4 runs (1 to 2 atoms): 5 to 50 s each on 16 vCPUs (AMD EPYC, Intel Xeon).", "PBEsol bands of a bulk crystal, in VASP (2 atoms): 257 s on 16 vCPUs (AMD EPYC).", "RPBE relaxation of a bulk crystal, in VASP, 4 runs (1 to 2 atoms): 10 to 38 s each on 16 vCPUs (AMD EPYC, Intel Xeon).", "RPBE bands of a bulk crystal, in VASP (2 atoms): 310 s on 16 vCPUs (AMD EPYC).", "PBEsol bands with spin–orbit coupling of a bulk crystal, in VASP (2 atoms): 1,563 s on 16 vCPUs (AMD EPYC).", "PBEsol relaxation of a film, in VASP, 2 runs (35 atoms): 2,223 to 10,330 s each on 32 vCPUs (AMD EPYC, Intel Xeon).", "r²SCAN relaxation of a film, in VASP (35 atoms): 6,712 s on 32 vCPUs (AMD EPYC).", "r²SCAN single point of a film, in VASP, 2 runs (35 atoms): 8,619 to 10,475 s each on 32 vCPUs (AMD EPYC, Intel Xeon).", "r²SCAN bands of a film, in VASP (35 atoms): 11,708 s on 32 vCPUs (Intel Xeon).", "r²SCAN single point of a bulk crystal, in VASP, 2 runs (1 to 2 atoms): 15 to 33 s each on 16 vCPUs (AMD EPYC, Intel Xeon).", "PBEsol bands of a film, in VASP (35 atoms): 2,685 s on 32 vCPUs (AMD EPYC).", "PBEsol single point of a bulk crystal, in VASP, 2 runs (1 to 2 atoms): 16 to 19 s each on 16 vCPUs (AMD EPYC, Intel Xeon).", "RPBE bands of a film, in VASP (35 atoms): 2,625 s on 32 vCPUs (AMD EPYC).", "RPBE single point of a bulk crystal, in VASP, 2 runs (1 to 2 atoms): 11 to 18 s each on 16 vCPUs (AMD EPYC, Intel Xeon).", "PBEsol bands with spin–orbit coupling of a film, in VASP (35 atoms): 6,542 s on 32 vCPUs (Intel Xeon)."]}